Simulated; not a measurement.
{"material": "amorphous Sb₁₃Te₈₇", "nominal_atomic_percent": {"Sb": 13.0, "Te": 87.0}, "how_its_cells_were_made": "A learned potential (a NEP) cooled 6 melts of about 100 atoms (starting temperature 1200 K) at 0.7 to 2.1 K/ps, under 0.3 GPa, and another, PET-MAD, annealed them. VASP, in r²SCAN+rVV10 without spin, then relaxed each glass's atoms and volume at 0 K. The melts were cooled under a load, which was chosen to bring six trial glasses near their measured densities. So fast a quench leaves more disorder than a real glass has, and the composition may really crystallise or unmix.", "cell": "Number 4 of 6. One cell's values scatter about the glass's.", "atoms_in_the_cell": {"Sb": 12, "Te": 85}, "structure": {"method": "A learned potential's quench, last relaxed in r²SCAN+rVV10 by our DFT code.", "cubic_cell_side_angstrom": 15.174, "positions_angstrom": {"Sb": [[1.18, 4.03, 11.68], [0.75, 11.56, 14.37], [2.18, 14.15, 11.17], [4.79, 4.51, 8.57], [6.75, 0.09, 7.91], [10.28, 4.01, 14.56], [5.56, 4.82, 4.75], [5.82, 10.76, 6.46], [12.31, 2.3, 10.1], [9.33, 12.91, 5.63], [8.9, 6.63, 3.23], [6.11, 5.01, 11.85]], "Te": [[8.34, 1.88, 13.57], [14.75, 2.64, 6.57], [8.28, 0.35, 4.95], [10.92, 10.71, 7.92], [7.89, 10.52, 0.18], [1.11, 0.72, 0.08], [4.3, 6.55, 6.62], [8.02, 13.22, 12.21], [0.06, 6.86, 6.14], [11.39, 3.44, 4.81], [5.72, 14.51, 3.37], [2.75, 6.27, 11.17], [0.12, 14.27, 2.1], [12.33, 1.97, 14.52], [4.67, 2.65, 6.48], [6.59, 2.89, 1.38], [9.41, 8.95, 5.0], [13.15, 4.21, 8.23], [1.33, 7.56, 13.42], [12.18, 6.04, 0.83], [11.03, 5.45, 10.96], [5.68, 12.23, 14.9], [13.84, 14.54, 11.94], [2.54, 3.61, 14.13], [6.11, 7.58, 2.92], [14.46, 9.16, 15.08], [2.94, 4.79, 2.8], [3.05, 14.3, 13.96], [7.43, 11.27, 4.12], [14.2, 5.3, 13.13], [2.78, 10.04, 10.56], [13.51, 6.79, 10.61], [4.78, 2.65, 12.83], [7.68, 6.07, 13.99], [6.12, 8.36, 13.48], [7.03, 9.8, 11.22], [4.24, 11.74, 2.03], [3.18, 9.7, 13.75], [3.51, 1.51, 10.06], [6.79, 0.14, 0.88], [8.2, 4.48, 5.88], [1.71, 4.57, 6.56], [10.85, 6.86, 6.61], [7.64, 5.1, 8.53], [11.98, 6.16, 3.82], [12.86, 8.58, 7.43], [10.83, 0.74, 6.34], [4.51, 13.93, 6.74], [9.58, 12.48, 1.32], [14.25, 13.64, 5.97], [10.08, 0.9, 9.02], [14.56, 4.01, 0.81], [10.08, 15.0, 12.68], [12.88, 9.53, 11.47], [0.54, 11.56, 11.47], [0.54, 6.05, 2.35], [5.38, 8.57, 9.37], [13.48, 13.19, 14.88], [9.84, 7.89, 0.86], [1.71, 11.58, 5.21], [9.28, 7.63, 10.62], [7.47, 8.59, 7.19], [3.82, 1.44, 3.12], [11.43, 0.57, 1.54], [0.16, 9.92, 2.55], [12.57, 12.85, 3.93], [2.31, 15.16, 7.94], [11.87, 12.64, 11.37], [12.55, 12.87, 8.51], [6.19, 14.92, 10.87], [4.44, 12.51, 10.62], [12.94, 10.14, 3.96], [1.59, 0.37, 4.3], [0.28, 10.8, 7.53], [8.13, 3.2, 10.94], [10.49, 9.04, 12.71], [14.36, 0.5, 9.36], [3.6, 9.56, 4.96], [9.22, 3.55, 2.0], [13.07, 1.67, 3.5], [8.12, 12.75, 8.18], [11.76, 11.03, 0.28], [4.85, 5.92, 1.04], [3.18, 9.22, 1.39], [1.39, 8.39, 8.26]]}}, "density": {"method": "The volume that VASP's r²SCAN+rVV10 gave after the learned potential's quench.", "known_error": "It was about 4% under the measured density in 32 chalcogenide glasses and films.", "g_per_cm3": 5.85}, "thermal_conductivity": {"method": "Calculated by the harmonic theory of Allen and Feldman, in r²SCAN+rVV10 without spin, by our plane-wave PAW DFT code. That relaxed the cell's atoms again at its volume, to 0.003 eV/Å, and found its force constants by perturbation theory, at 300 eV and Γ. They were interpolated to 4×4×4 wavevectors, with the long-ranged forces of the Born charges. A mode's diffusivity sums its couplings to the others by the heat flux, and we gave that sum's delta function a Gaussian's standard deviation of 0.26 meV, which is four spacings of the lower half of the modes. The modes have Bose–Einstein statistics, and the structure is frozen at every temperature. Anharmonicity, the long free paths of sound waves, any electrons' heat and a film's interfaces are left out.", "known_error": "It usually reads low, and it failed its check on changes. For about 35 chalcogenide glasses and films at room temperature, it gave a median of about 0.75 of the measured value, and 0.6 to 1.15 for eight in ten. Most bulk selenides read about 0.7, as did Ge₂Sb₂Te₅, the best-measured film, while one laboratory's films and two Te-rich glasses mostly read high. It followed the changes among bulk Ge–Ga–Se glasses, but among like tellurides it did worse than assuming none. Other temperatures are unchecked, and many such glasses soften or crystallise below 600 K.", "at_300_k_w_per_m_k": 0.155, "along_x_y_and_z_at_300_k_w_per_m_k": [0.166, 0.154, 0.145], "by_temperature_w_per_m_k": {"100 K": 0.146, "150 K": 0.151, "200 K": 0.153, "250 K": 0.154, "300 K": 0.155, "400 K": 0.156, "500 K": 0.156, "600 K": 0.156}}, "dielectric_response": {"method": "Perturbation theory in r²SCAN+rVV10 by our DFT code, on one shifted k-point, with the ions' part from the harmonic modes at Γ. One soft mode can dominate that part in a cell.", "known_error": "These weren't checked against measurements, and defect levels in a quenched cell's gap can inflate them. In 99 chalcogenide cells the electronic constant was a median 6% above that of a method in VASP, and the static one 9%. In this cell, the program warned that the k-points may be too few for this response.", "electronic_dielectric_constant": 22.4, "static_dielectric_constant": 50.8, "mean_born_charges_e": {"Sb": 3.19, "Te": -0.45}}, "notes_on_the_results": {"remarks": ["4 of the 6 melts showed Bragg peaks at first, and ended amorphous only when cooled again, faster."]}, "run_times": ["r²SCAN+rVV10 relaxation, perturbation theory with a field and Allen–Feldman sums in our DFT code (97 atoms): 3,579 s on 16 vCPUs (AMD EPYC)."]}